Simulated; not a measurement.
{"formula": "As2Se", "space_group": "P-3m1", "property": "band gap", "method": {"name": "HSE06, without phonons or spin–orbit coupling", "program": "dft", "known_error": "In our tests HSE06 closed several narrow gaps, of up to 0.3 eV, and an optical one of 0.75 eV. A zero can also be false where the real crystal has a lower symmetry."}, "notes": ["The calculation keeps the crystal's symmetry, so it could miss a gap that needs orbitals or charges to order, or atoms to pair."], "caution": "The crystal's structure or ground state is in some doubt; see the notes after the results.", "values": {"band_gap_eV": 0.0}, "structure": {"cell": {"a": 3.748, "c": 16.907}, "sites": [["As", "2c", 0, 0, 0.3549], ["As", "2d", "1/3", "2/3", 0.1035], ["As", "2d", "1/3", "2/3", 0.4316], ["Se", "1a", 0, 0, 0], ["Se", "2d", "1/3", "2/3", 0.8101]], "relaxed_in": "r²SCAN+rVV10", "starting_structure": "a guess, made by putting other elements into a structure that a learned potential had relaxed, and scaling its cell"}, "ground_state": {"method": "r²SCAN+rVV10", "program": "dft", "energy_above_hull_meV_per_atom": 27, "band_gap_eV": 0.0, "magnetic_order": "none"}, "notes_on_the_results": {"notes": ["The valence and conduction bands overlap, by at least 0.08 eV.", "The remaining notes are on the crystal's structure and ground state.", "The ground state's bands, in r²SCAN+rVV10, touch or overlap only slightly, and that functional can close a real gap."]}, "run_times": {"this_property": ["HSE06 single point with band energies (9 atoms, 98 k-points, bands at 8 k-points): 56 s on 16 vCPUs (AMD EPYC)."]}}